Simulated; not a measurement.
{"material": "amorphous SiO₂/largely crystalline HfO₂ with an oxide layer of 75% Y and 25% Eu", "family": "dipole layers between amorphous silica and largely crystalline hafnia", "design": {"dopant": "Y", "codopant": "Eu", "share": 25}, "added_cations_1e14_per_cm2": {"Eu": 1.81, "Y": 5.44}, "method": "Learned potentials made this structure. NEP89 quenched the two films, and PET-MAD relaxed them, and then, with every mass set to 25 u, melted the middle of the stack at 5000 K, held it at 3200 K for 4.5 ps, cooled it to 1400 K in 9 ps and then to 100 K, and relaxed it. r²SCAN in VASP at 420 eV (PAW, Γ point, dipole correction) then relaxed it for up to 12 steps, towards 0.12 eV/Å. Atoms tagged 0 stayed where the potentials put them, and those tagged 2 moved as one body. A threshold shift is the vacuum step of a blank, which is the same stack with a layer of HfO₂, less this stack's. The learned potential is poor for open 4f shells, so it melted Y in place of Eu, and only the DFT relaxation tells the two apart. There Eu is trivalent, with its 4f electrons held in the core, so their levels are left out of the gap. Our DFT code has no PAW file of Eu, Gd or Yb with 4f in the core, so VASP calculated these cells. The undoped ones are our DFT code's.", "check_against_measurements": "This method missed its check: for six elements, differences between mean shifts were 0.32 V off, where 0.25 was allowed and predicting no change gives 0.44. That supports a large change's direction, and not its size. The other quantities are unchecked. No measured shift was compared for Eu. Measured with Y alone, in other stacks: −0.14 V for 0.1 nm of its oxide, and −0.22 V for 0.7 nm (Zheng et al., IEEE Transactions on Electron Devices, 2022).", "limits": "There is no silicon channel, gate metal or fixed charge, and the layer was put at the interface by hand. The potentials have no explicit long-range electrostatics. PET-MAD's energies favour large dipoles more than r²SCAN's do, so it probably exaggerates differences between layers. The slab's free faces can set its gap. The melt's height is fixed by an assumed volume for each oxide, which the added thickness mostly repeats.", "note": "This is one small glass. Its step scatters from glass to glass by 0.6 to 1.2 V, depending on the layer, so only the mean of many is a prediction. A state's shares are of its weight inside VASP's PAW spheres, and another division would give other shares.", "zero_of_the_shifts": "The blank only adds HfO₂ to HfO₂, which should shift nothing, yet its vacuum step lies 0.26 ± 0.05 V from that of the stack with no layer, for an unknown cause. So the zero of these shifts is unsure by about that much, and those from the blank were mostly more negative than the measured ones.", "threshold_shift_of_all_cells_V": {"mean": -0.601, "standard_error": 0.073, "cells": 128, "mean_from_the_stack_with_no_layer": -0.336}, "r2SCAN": {"vacuum_step_hafnia_less_silica_eV": -0.471, "slab_gap_eV": 4.508, "highest_filled_state_shares": {"O": 0.92, "Si": 0.01, "Hf": 0.0, "Y": 0.04, "Eu": 0.03}, "lowest_empty_state_shares": {"O": 0.15, "Si": 0.0, "Hf": 0.85, "Y": 0.0, "Eu": 0.0}, "threshold_shift_V": -0.947, "largest_force_left_eV_per_angstrom": 0.202, "dopants": {"Eu": {"effective_coordination_number": 5.07, "oxygen_bond_angstrom": 2.317, "share_of_its_oxygens_on_Si": 0.92, "share_of_its_oxygens_on_Hf": 0.31}, "Y": {"effective_coordination_number": 4.71, "oxygen_bond_angstrom": 2.235, "share_of_its_oxygens_on_Si": 0.81, "share_of_its_oxygens_on_Hf": 0.31}}, "Si_O_Si_bridges": 36, "oxygens_on_one_Si": 24, "O_O_bonds": 0}, "structure_from_the_learned_potentials": {"cell_angstrom": [10.5, 10.5, 29.0], "elements": "O O O O O O Si O O O O O Si Si O O Si O O Si O O Si Si O O O Si O Si Si O O O O O Si O O O Si O O Si Si Si O Si Si Si Si Si O O Si Si O O O O O Si O O Si O O O O O O O Hf O Hf Hf O Hf Hf Hf O Hf O O O O O O O Hf Hf O Hf Hf O O O O Hf O O O Hf O O O O Hf O O O O O Hf O O O Hf Hf Hf O Hf O O O Hf Hf O O O O O O O O O O Hf Hf O O O Hf O Y O O O O O O O O Y O O Y Eu Y O Y O Y Eu", "tags": "11011101000011110100001111110101011001101010001011111001111110011000000121112121222212212121211121221121211211122111211112222122112212222121112211111111111111111111", "positions_angstrom": [[7.827, 0.706, 11.277], [0.227, 9.366, 11.163], [5.738, 10.232, 6.154], [3.119, 6.148, 14.61], [2.728, 3.189, 12.085], [4.318, 1.187, 10.638], [6.43, 6.566, 7.383], [0.422, 3.506, 13.281], [1.25, 0.537, 7.268], [0.655, 1.933, 5.147], [3.642, 8.702, 6.593], [6.142, 5.999, 8.904], [5.518, 10.37, 15.237], [4.899, 6.405, 9.855], [10.091, 1.313, 8.956], [4.305, 8.176, 13.033], [0.728, 7.141, 7.784], [2.352, 2.192, 9.128], [9.621, 7.134, 5.237], [8.644, 1.46, 8.122], [10.139, 5.967, 7.541], [3.02, 0.403, 5.475], [4.499, 5.326, 14.776], [5.655, 7.337, 12.725], [8.972, 6.134, 16.49], [9.135, 7.552, 10.957], [8.816, 3.169, 11.663], [1.534, 2.4, 12.891], [0.461, 9.756, 5.042], [3.533, 9.491, 13.477], [0.999, 1.764, 8.304], [3.985, 5.194, 10.314], [2.16, 6.698, 7.131], [0.914, 7.298, 9.396], [6.328, 2.935, 11.424], [4.944, 6.432, 6.668], [1.363, 0.512, 5.651], [7.83, 2.375, 9.206], [6.98, 8.087, 13.233], [7.773, 0.113, 7.896], [3.401, 0.844, 9.426], [8.379, 9.39, 5.725], [2.662, 9.244, 14.805], [7.14, 9.61, 6.782], [4.124, 10.233, 6.532], [3.674, 7.267, 7.303], [2.563, 9.983, 12.332], [10.28, 2.947, 6.132], [9.837, 4.272, 12.211], [10.458, 6.817, 16.581], [8.404, 10.212, 15.258], [7.691, 2.268, 10.877], [0.914, 1.335, 11.785], [0.056, 8.493, 7.188], [9.87, 8.713, 5.735], [1.45, 10.395, 11.26], [5.616, 5.99, 13.715], [9.472, 5.487, 13.197], [4.4, 3.719, 14.665], [0.282, 4.686, 10.958], [8.215, 8.752, 15.86], [9.252, 5.818, 6.185], [8.962, 2.128, 6.67], [5.601, 7.104, 11.14], [0.214, 7.658, 10.857], [9.746, 4.379, 5.541], [3.961, 7.389, 8.899], [6.796, 8.162, 7.446], [7.65, 5.815, 6.59], [4.055, 0.388, 8.026], [0.745, 3.134, 7.448], [2.174, 10.337, 9.813], [5.203, 6.618, 22.428], [6.932, 4.442, 18.219], [5.274, 0.378, 18.551], [8.583, 5.58, 18.606], [5.202, 2.734, 23.901], [6.953, 8.315, 19.743], [3.453, 4.03, 23.531], [1.672, 0.424, 18.641], [1.703, 2.735, 23.904], [6.954, 9.281, 23.529], [10.453, 0.251, 22.143], [6.953, 2.78, 21.947], [8.719, 9.423, 19.984], [5.205, 7.986, 23.899], [5.203, 10.426, 23.953], [6.956, 9.716, 18.229], [3.451, 2.779, 21.946], [1.706, 5.515, 18.571], [3.453, 9.28, 23.529], [5.179, 9.398, 20.005], [6.951, 4.03, 23.531], [10.391, 3.081, 19.885], [5.152, 4.162, 19.967], [3.385, 4.275, 18.013], [3.453, 0.252, 22.139], [5.226, 1.609, 20.275], [8.701, 6.616, 22.429], [10.456, 8.031, 21.943], [1.755, 1.637, 20.316], [8.606, 4.16, 20.107], [10.453, 9.278, 23.53], [1.748, 4.131, 20.048], [3.454, 5.503, 22.142], [0.053, 7.131, 18.197], [3.424, 9.502, 18.098], [1.702, 6.616, 22.427], [8.658, 1.634, 20.274], [6.951, 1.67, 18.312], [2.067, 1.661, 14.217], [8.703, 7.985, 23.9], [8.702, 10.427, 23.958], [6.933, 2.991, 19.813], [1.22, 5.766, 16.475], [3.421, 6.851, 18.266], [10.454, 2.778, 21.949], [8.749, 0.429, 18.493], [10.484, 8.375, 19.837], [3.455, 3.016, 19.859], [1.756, 9.399, 20.109], [5.204, 1.367, 22.428], [3.454, 8.03, 21.944], [1.703, 5.176, 23.954], [5.202, 5.176, 23.956], [5.211, 5.581, 18.494], [1.703, 1.366, 22.431], [8.704, 2.736, 23.904], [6.858, 6.961, 18.167], [3.526, 1.66, 18.386], [8.699, 5.176, 23.957], [6.952, 5.502, 22.141], [1.683, 6.844, 20.216], [6.956, 8.031, 21.943], [1.702, 7.985, 23.898], [6.955, 0.254, 22.141], [1.704, 10.426, 23.956], [3.451, 8.266, 19.81], [10.452, 4.03, 23.533], [4.646, 0.189, 13.818], [5.197, 6.843, 20.187], [8.694, 6.89, 20.18], [8.705, 1.368, 22.432], [10.451, 5.503, 22.143], [3.288, 2.384, 16.248], [1.774, 0.943, 16.693], [5.368, 8.799, 15.639], [10.375, 4.569, 18.435], [9.39, 10.152, 13.945], [9.194, 0.582, 16.365], [4.914, 0.829, 16.385], [1.192, 7.135, 12.03], [0.036, 9.723, 18.268], [4.732, 2.272, 12.461], [0.385, 7.895, 15.451], [10.45, 1.72, 18.483], [3.48, 7.811, 16.272], [0.939, 6.186, 13.879], [0.752, 10.358, 15.233], [5.106, 5.932, 16.231], [2.152, 4.256, 10.225], [6.982, 0.359, 14.791], [8.478, 9.35, 12.035], [7.1, 7.101, 15.539]]}, "structure_after_r2SCAN": {"cell_angstrom": [10.5, 10.5, 29.0], "elements": "O O O O O O Si O O O O O Si Si O O Si O O Si O O Si Si O O O Si O Si Si O O O O O Si O O O Si O O Si Si Si O Si Si Si Si Si O O Si Si O O O O O Si O O Si O O O O O O O Hf O Hf Hf O Hf Hf Hf O Hf O O O O O O O Hf Hf O Hf Hf O O O O Hf O O O Hf O O O O Hf O O O O O Hf O O O Hf Hf Hf O Hf O O O Hf Hf O O O O O O O O O O Hf Hf O O O Hf O Y O O O O O O O O Y O O Y Eu Y O Y O Y Eu", "tags": "11011101000011110100001111110101011001101010001011111001111110011000000121112121222212212121211121221121211211122111211112222122112212222121112211111111111111111111", "positions_angstrom": [[7.626, 0.523, 11.175], [0.086, 9.285, 11.053], [5.738, 10.232, 6.154], [3.043, 5.709, 14.451], [2.725, 3.04, 12.121], [4.237, 0.978, 10.689], [6.43, 6.566, 7.383], [0.363, 3.29, 13.281], [1.25, 0.537, 7.268], [0.655, 1.933, 5.147], [3.642, 8.702, 6.593], [6.142, 5.999, 8.904], [5.404, 9.967, 15.142], [4.88, 6.379, 9.829], [10.086, 1.327, 8.951], [4.157, 7.829, 12.965], [0.728, 7.141, 7.784], [2.348, 2.132, 9.154], [9.621, 7.134, 5.237], [8.644, 1.46, 8.122], [10.139, 5.967, 7.541], [3.02, 0.403, 5.475], [4.446, 4.947, 14.64], [5.572, 7.087, 12.691], [8.958, 5.705, 16.363], [9.036, 7.413, 10.857], [8.777, 2.884, 11.638], [1.512, 2.22, 12.873], [0.461, 9.756, 5.042], [3.381, 9.153, 13.384], [0.999, 1.764, 8.304], [3.955, 5.178, 10.287], [2.16, 6.698, 7.131], [0.892, 7.263, 9.387], [6.243, 2.805, 11.408], [4.944, 6.432, 6.668], [1.363, 0.512, 5.651], [7.781, 2.336, 9.189], [6.878, 7.844, 13.227], [7.773, 0.113, 7.896], [3.354, 0.741, 9.431], [8.379, 9.39, 5.725], [2.509, 8.85, 14.698], [7.14, 9.61, 6.782], [4.124, 10.233, 6.532], [3.674, 7.267, 7.303], [2.43, 9.697, 12.244], [10.28, 2.947, 6.132], [9.745, 4.012, 12.2], [10.392, 6.475, 16.506], [8.29, 9.857, 15.148], [7.581, 2.108, 10.837], [0.91, 1.197, 11.727], [0.056, 8.493, 7.188], [9.87, 8.713, 5.735], [1.366, 10.243, 11.18], [5.533, 5.673, 13.578], [9.297, 5.217, 13.16], [4.416, 3.334, 14.549], [0.263, 4.488, 11.021], [8.137, 8.41, 15.786], [9.252, 5.818, 6.185], [8.962, 2.128, 6.67], [5.62, 7.063, 11.087], [0.113, 7.587, 10.806], [9.746, 4.379, 5.541], [3.961, 7.389, 8.899], [6.796, 8.162, 7.446], [7.65, 5.815, 6.59], [4.055, 0.388, 8.026], [0.745, 3.134, 7.448], [2.104, 10.233, 9.736], [5.125, 6.162, 22.256], [6.871, 4.019, 18.08], [5.2, -0.051, 18.427], [8.531, 5.143, 18.472], [5.124, 2.278, 23.73], [6.87, 7.873, 19.592], [3.374, 3.574, 23.36], [1.589, -0.019, 18.505], [1.625, 2.279, 23.732], [6.876, 8.825, 23.357], [10.375, -0.204, 21.971], [6.874, 2.325, 21.775], [8.632, 8.984, 19.834], [5.127, 7.53, 23.727], [5.124, 9.971, 23.782], [6.868, 9.288, 18.11], [3.372, 2.324, 21.775], [1.651, 5.087, 18.456], [3.375, 8.825, 23.357], [5.081, 8.949, 19.839], [6.872, 3.574, 23.36], [10.33, 2.65, 19.729], [5.073, 3.716, 19.793], [3.297, 3.826, 17.867], [3.375, -0.203, 21.968], [5.156, 1.172, 20.127], [8.622, 6.161, 22.258], [10.378, 7.575, 21.771], [1.675, 1.198, 20.164], [8.546, 3.715, 19.936], [10.375, 8.822, 23.358], [1.683, 3.688, 19.904], [3.376, 5.047, 21.97], [-0.08, 6.709, 18.124], [3.296, 9.045, 17.948], [1.624, 6.161, 22.255], [8.577, 1.196, 20.12], [6.867, 1.238, 18.177], [2.028, 1.41, 14.16], [8.625, 7.53, 23.728], [8.624, 9.971, 23.786], [6.862, 2.562, 19.658], [1.231, 5.517, 16.395], [3.37, 6.404, 18.151], [10.375, 2.322, 21.778], [8.666, -0.001, 18.363], [10.392, 7.97, 19.713], [3.38, 2.572, 19.716], [1.673, 8.961, 19.966], [5.126, 0.911, 22.257], [3.376, 7.574, 21.773], [1.624, 4.72, 23.783], [5.124, 4.721, 23.784], [5.153, 5.147, 18.355], [1.624, 0.911, 22.259], [8.626, 2.28, 23.732], [6.804, 6.524, 18.014], [3.44, 1.2, 18.275], [8.621, 4.72, 23.786], [6.873, 5.047, 21.97], [1.615, 6.405, 20.07], [6.878, 7.575, 21.772], [1.624, 7.529, 23.726], [6.877, -0.201, 21.969], [1.625, 9.97, 23.785], [3.363, 7.83, 19.663], [10.374, 3.575, 23.361], [4.511, -0.179, 13.751], [5.144, 6.401, 20.034], [8.597, 6.446, 20.042], [8.626, 0.912, 22.26], [10.372, 5.047, 21.972], [3.217, 1.983, 16.16], [1.694, 0.536, 16.573], [5.235, 8.404, 15.545], [10.331, 4.147, 18.288], [9.264, 9.826, 13.819], [9.086, 0.23, 16.25], [4.838, 0.429, 16.305], [1.053, 7.062, 11.999], [-0.048, 9.298, 18.126], [4.733, 2.01, 12.513], [0.255, 7.581, 15.383], [10.373, 1.28, 18.353], [3.349, 7.391, 16.167], [0.846, 5.895, 13.779], [0.633, 10.004, 15.118], [5.012, 5.518, 16.109], [2.175, 4.155, 10.305], [6.86, -0.023, 14.676], [8.265, 9.144, 11.93], [7.066, 6.675, 15.434]]}, "run_times": ["melt and quench of 2 cells with the learned potential PET-MAD, 64 runs (164 atoms): 2,312 to 5,777 s each on 4 vCPUs (AMD EPYC, Intel Xeon).", "r²SCAN relaxation in VASP, 128 runs (164 atoms): 1,114 to 4,416 s each on 16 vCPUs (AMD EPYC, Intel Xeon).", "HSE06 single point in VASP, 4 runs (164 atoms): 1,417 to 2,151 s each on 16 vCPUs (AMD EPYC)."]}